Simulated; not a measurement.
{"formula": "C16H26Cl4N2O8Pt", "space_group": "P-1", "property": "orbital make-up of the electronic states", "method": {"name": "r²SCAN+rVV10, with Löwdin's projections of the states", "program": "our DFT code", "known_error": "In our tests on 61 crystals, our DFT code and VASP agreed within 0.05 eV on a centre and 1 point on a share nine times in ten, but another choice of orbitals often changes a share by 10 to 60% of itself, and typically moves a centre by 0.1 eV, or by 0.3 for an early metal's d and 0.7 for a metal's p."}, "notes": ["Our DFT code projects the states on free atoms' orbitals, made orthogonal by Löwdin's method, and our own script averages over energy, so counts and shares are approximate.", "A shell's centre is the mean energy of the middle 80% of its filled states, over all its element's atoms, and its marks are the means around their 10% and 90% points. Its count includes its share of the bonds, so a formally empty shell has one too.", "Energies are from the valence-band top, and states are counted down to −12 eV. A shell may have gaps between its marks, so its centre is a mean and needn't be a level. Weight in a distant band can pull a mark far out, and the centre too.", "The shares of the highest filled and the lowest empty state are means over any states that are degenerate with them. Those within 0.3 eV can differ, since a flatter band nearby can outweigh that state.", "The rest of the states lies in shells that aren't named, such as most elements' outer s, or in no orbital, as between the atoms. Most metals' empty p shells aren't projected on, so their neighbours' counts and shares take in part of that weight.", "These states are calculated without spin–orbit coupling, which would split Pt 5d.", "The remaining notes are on the crystal's structure and ground state.", "In a crystal of molecules, the gap in r²SCAN+rVV10 was typically 35 to 45% narrower than by G₀W₀ in our tests.", "With spin–orbit coupling a gap in r²SCAN+rVV10 is usually too narrow, so it needn't be nearer the real one than the gap without."], "caution": "Some of these results are doubtful; see the notes after them.", "structure": {"cell": {"a": 6.373, "b": 6.986, "c": 12.927, "alpha": 89.33, "beta": 88.08, "gamma": 70.91}, "sites": [["N", "2i", 0.4338, 0.3486, 0.1133], ["H", "2i", 0.0259, 1.0015, 0.6962], ["H", "2i", 0.0932, 0.3854, 0.4307], ["H", "2i", 0.1267, 0.3693, 0.1854], ["H", "2i", 0.1131, 0.4512, 0.0548], ["H", "2i", 0.1104, 0.8752, 0.5963], ["H", "2i", 0.162, 0.6079, 0.1531], ["H", "2i", 0.2768, 0.6221, 0.9533], ["H", "2i", 0.2772, 0.7729, 0.8004], ["H", "2i", 0.3188, 0.1816, 0.6638], ["H", "2i", 0.3831, 0.8999, 0.4764], ["H", "2i", 0.4571, 0.2143, 0.0739], ["H", "2i", 0.4694, 0.3928, 0.9014], ["H", "2i", 0.4898, 0.1617, 0.2444], ["Pt", "1a", 0, 0, 0], ["C", "2i", 0.1898, 0.4534, 0.1281], ["C", "2i", 0.2785, 0.6413, 0.442], ["C", "2i", 0.3235, 0.4764, 0.3685], ["C", "2i", 0.4098, 0.7707, 0.4261], ["C", "2i", 0.4298, 0.2688, 0.6496], ["C", "2i", 0.4516, 0.5277, 0.9469], ["C", "2i", 0.4553, 0.7149, 0.7839], ["C", "2i", 0.4853, 0.4507, 0.2931], ["O", "2i", 0.136, 0.6605, 0.5136], ["O", "2i", 0.1316, 0.9823, 0.6385], ["O", "2i", 0.208, 0.3482, 0.3745], ["O", "2i", 0.3899, 0.425, 0.7147], ["Cl", "2i", 0.1846, 0.9695, 0.1537], ["Cl", "2i", 0.2553, 0.1275, 0.9207]], "relaxed_in": "r²SCAN+rVV10", "starting_structure": "a measured one from the Crystallography Open Database"}, "values": {"filled_shells": {"N 2p": {"electrons_per_atom": 2.9, "centre_eV": -7.68, "lower_mark_eV": -10.8, "upper_mark_eV": -4.6}, "H 1s": {"electrons_per_atom": 0.6, "centre_eV": -6.35, "lower_mark_eV": -9.7, "upper_mark_eV": -4.2}, "Pt 5d": {"electrons_per_atom": 8.6, "centre_eV": -1.64, "lower_mark_eV": -4.7, "upper_mark_eV": -0.1}, "C 2p": {"electrons_per_atom": 2.6, "centre_eV": -5.96, "lower_mark_eV": -9.5, "upper_mark_eV": -2.0}, "O 2p": {"electrons_per_atom": 4.5, "centre_eV": -4.53, "lower_mark_eV": -8.4, "upper_mark_eV": -1.3}, "Cl 3p": {"electrons_per_atom": 5.5, "centre_eV": -2.52, "lower_mark_eV": -4.8, "upper_mark_eV": -0.7}}, "shares_within_0.3_eV_of_the_valence_band_top_percent": {"Pt 5d": 57, "Cl 3p": 40, "C 2p": 1, "O 2p": 1, "the rest": 1}, "shares_within_0.3_eV_of_the_conduction_band_bottom_percent": {"C 2p": 35, "Pt 5d": 21, "Cl 3p": 21, "O 2p": 15, "H 1s": 1, "N 2p": 1, "the rest": 6}, "shares_of_the_highest_filled_state_percent": {"Pt 5d": 53, "Cl 3p": 45, "the rest": 1}, "shares_of_the_lowest_empty_state_percent": {"Pt 5d": 31, "Cl 3p": 28, "C 2p": 21, "O 2p": 10, "H 1s": 2, "the rest": 7}}, "ground_state": {"method": "r²SCAN+rVV10", "program": "our DFT code", "energy_above_hull_meV_per_atom": 223, "magnetic_order": "none"}, "notes_on_the_results": {"notes": ["What a shell has below the lowest energy that is counted, as in the 2s bands of N, O and F, is left out, so its count can be short. That limit may run through a band here, so the marks and centres of N 2p may depend on it."]}, "run_times": {"this_property": ["Our DFT code, r²SCAN+rVV10 single point with density of states (57 atoms, 48 k-points, 405-point k-mesh for the density of states): 2.0 min on 16 vCPUs (AMD EPYC)."]}}